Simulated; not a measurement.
{"formula": "Ta14NbRu", "space_group": "Cmmm", "property": "electric field gradients and quadrupole couplings", "method": {"name": "r²SCAN", "program": "dft", "known_error": "In our tests on 74 crystals, 83 quadrupole couplings of various elements lay typically 10% from the measured ones, and within 25% four times in five, though small ones can be far off."}, "notes": ["The gradients are for atoms at rest. Vzz is the tensor's principal value of largest size. A coupling is the size of eQVzz/h, for the isotope's tabulated quadrupole moment Q (Stone, IAEA, INDC(NDS)-0833, 2021). A site's number counts its element's sites in the structure's order.", "Spin–orbit coupling is left out, which can move the gradients at and beside Ta. In our tests it moved some heavy elements' by next to nothing, and Bi's in Bi₂Se₃ by over half."], "caution": "Some of these results are doubtful; see the notes after them.", "structure": {"cell": {"a": 6.568, "b": 9.297, "c": 9.269}, "sites": [["Ta", "2a", 0, 0, 0], ["Ta", "2b", 0.5, 0, 0], ["Ta", "4e", 0.25, 0.25, 0], ["Ta", "4f", 0.25, 0.25, 0.5], ["Ta", "8n", 0, 0.2517, 0.2476], ["Ta", "8o", 0.247, 0, 0.2582], ["Nb", "2c", 0.5, 0, 0.5], ["Ru", "2d", 0, 0, 0.5]], "relaxed_in": "r²SCAN", "starting_structure": "a calculated one from the Alexandria database"}, "values": {"sites": {"Ta1": {"Vzz_1e21_V_per_m2": -2.89, "asymmetry": 0.31, "isotope": "181Ta", "quadrupole_coupling_size_MHz": 222, "highest_NQR_line_MHz": 47.1}, "Ta2": {"Vzz_1e21_V_per_m2": 3.16, "asymmetry": 0.15, "isotope": "181Ta", "quadrupole_coupling_size_MHz": 242, "highest_NQR_line_MHz": 51.8}, "Ta3": {"Vzz_1e21_V_per_m2": -4.32, "asymmetry": 0.07, "isotope": "181Ta", "quadrupole_coupling_size_MHz": 331, "highest_NQR_line_MHz": 70.9}, "Ta4": {"Vzz_1e21_V_per_m2": 4.35, "asymmetry": 0.0, "isotope": "181Ta", "quadrupole_coupling_size_MHz": 334, "highest_NQR_line_MHz": 71.5}, "Ta5": {"Vzz_1e21_V_per_m2": 7.92, "asymmetry": 0.01, "isotope": "181Ta", "quadrupole_coupling_size_MHz": 607, "highest_NQR_line_MHz": 130}, "Ta6": {"Vzz_1e21_V_per_m2": 2.9, "asymmetry": 0.94, "isotope": "181Ta", "quadrupole_coupling_size_MHz": 222, "highest_NQR_line_MHz": 43.1}, "Nb": {"Vzz_1e21_V_per_m2": 4.45, "asymmetry": 0.86, "Vzz_axis": "along a", "isotope": "93Nb", "quadrupole_coupling_size_MHz": 34.5, "highest_NQR_line_MHz": 5.38}, "Ru": {"Vzz_1e21_V_per_m2": -1.71, "asymmetry": 0.64, "isotope": "101Ru", "quadrupole_coupling_size_MHz": 19.0, "highest_NQR_line_MHz": 5.35}}}, "ground_state": {"method": "r²SCAN", "program": "dft", "energy_above_hull_meV_per_atom": 18, "magnetic_order": "none"}, "notes_on_the_results": {"notes": ["By Löwdin's projections, Nb's d orbitals hold 4.53 electrons, and dxy + dx²−y² − (dxz + dyz)/2 − dz² is −0.04, with z along the axis of Vzz. These counts move charge from anions to cations, so they compare only between sites with like neighbours, and to about 0.03 electron. A positive imbalance makes Vzz more positive, but uneven p orbitals, which aren't counted, often outweigh it.", "At Ta1, Ta2, Ta3, Ta4, Ta5, Ta6 and Ru, a coarser mesh of k-points may change the gradient by up to a quarter, or by 0.04 × 10²¹ V/m² where it is small.", "Where the asymmetry is near 1, Vzz's sign and axis say little."]}, "run_times": {"this_property": ["r²SCAN single point with electric field gradients, 2 runs (16 atoms): 14 s (360 k-points) and 22 s (847 k-points) on 16 vCPUs (AMD EPYC).", "r²SCAN single point (16 atoms, 800 k-points): 33 s on 16 vCPUs (AMD EPYC).", "Together these used 18 vCPU-minutes."]}}